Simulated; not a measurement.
{"formula": "Sr2CeNpN4", "space_group": "P2/m", "property": "effective masses", "method": {"name": "r²SCAN without spin–orbit coupling or phonons, as the bare bands' conductivity masses, averaged over each edge's carriers at 300 K", "program": "The DFT code and BoltzTraP2 26.3.1", "known_error": "We have no test on magnets or on f bands, whose masses depend strongly on the functional."}, "notes": ["A carrier's mass is the harmonic mean over directions.", "The distance to the next band is the least at one k-point, among the states within 0.1 eV of the edge.", "A density-of-states mass is that of one band with both spins which would hold as many carriers.", "The moments are held in their order, which a real crystal may have lost at 300 K. Another order, even of nearly the same energy, can halve or double a heavy mass.", "In reality an actinide's 5f bands are much changed by spin–orbit coupling and by correlation, which are left out, so the figures for any edge that is made of them are only a rough guide.", "Coordinates of k are in the reciprocal axes of the conventional cell.", "The remaining notes are on the crystal's structure and ground state.", "A partly filled 5f shell has several states in r²SCAN, and a calculation can end in one that is up to 0.1 eV per atom above the lowest, with another gap and another ranking of the magnetic orders.", "The ground state's moments on neptunium are the spins alone, without the orbital moments that spin–orbit coupling brings. The real moments on neptunium, and their order, may be quite different, or they may vanish.", "r²SCAN puts the filled 5f levels of neptunium too high and the empty ones too low, so the real gap may be much wider than r²SCAN's.", "The ground state's two gaps alone don't show whether spin–orbit coupling has inverted the bands.", "r²SCAN can choose the wrong magnetic order, or give one to a crystal that really has none."], "caution": "Some of these results are doubtful; see the notes after them.", "values": {"electron_mass_mₑ": 1.1, "electron_masses_by_direction_mₑ": {"along b": 0.87, "at 13° from [101]": 1.1, "at 12° from [10−1]": 1.7}, "electron_density_of_states_mass_mₑ": 1.2, "effective_density_of_conduction_states_at_300_K_per_cm3": 3.2e+19, "conduction_bottom_at": "Γ", "distance_to_the_next_conduction_band_of_its_spin_eV": 0.0, "distance_to_the_conduction_bottom_of_the_other_spin_eV": 0.13, "hole_mass_mₑ": 1.4, "hole_masses_by_direction_mₑ": {"along b": 0.66, "at 9° from the normal to the ab plane": 2.0, "at 9° from a": 4.9}, "hole_density_of_states_mass_mₑ": 0.89, "effective_density_of_valence_states_at_300_K_per_cm3": 2.1e+19, "valence_top_at": "zone-boundary point k = (0.5, 0.5, −0.5)", "distance_to_the_next_valence_band_of_its_spin_eV": 0.17, "distance_to_the_valence_top_of_the_other_spin_eV": 1.19}, "structure": {"cell": {"a": 6.266, "b": 3.621, "c": 6.325, "beta": 109.19}, "sites": [["Sr", "1a", 0, 0, 0], ["Sr", "1e", 0.5, 0.5, 0], ["Ce", "1f", 0, 0.5, 0.5], ["Np", "1g", 0.5, 0, 0.5], ["N", "2m", 0.2396, 0, 0.705], ["N", "2n", 0.2692, 0.5, 0.2952]], "relaxed_in": "r²SCAN", "starting_structure": "a calculated one from the Alexandria database"}, "ground_state": {"method": "r²SCAN", "program": "dft", "energy_above_hull_meV_per_atom": 0, "magnetic_order": "ferromagnetic"}, "notes_on_the_results": {"notes": ["The gap of these bands, 0.20 eV, is well under HSE06's, 0.93, so their edges may be other states than the real ones, or have other shapes.", "The conduction band may be cerium's 4f, which r²SCAN misplaces."]}, "run_times": {"this_property": ["r²SCAN single point with band energies, 5 runs (8 atoms, 288 k-points, spin-polarised): from 1.9 min (bands at 113 k-points) to 5.0 min (bands at 320 k-points) on 16 vCPUs, summing to 17 min.", "BoltzTraP2, band interpolation and Boltzmann transport (8 atoms, 11 bands, 630 irreducible k-points): 16 s on 4 vCPUs (AMD EPYC).", "Together these used 4.5 vCPU-hours."]}}